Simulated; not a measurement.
{"formula": "SrC8", "space_group": "Fddd", "property": "relaxed structure and formation energy", "method": {"name": "r²SCAN", "program": "dft", "known_error": "On alloys and other crystals with few anions or none in our tests, it missed measured formation enthalpies by 0.05 eV per atom and volumes by 1.5% on average. Its competing phases and elements may have used any of our builds. Put on one zero, their energies agreed within 0.13 meV per atom in nine of ten, but about one magnetic run in fifty ended in another state."}, "notes": ["A learned potential took the relaxation's first steps, and DFT finished it. No distortion of lower symmetry was looked for, except any that an order of spins or orbitals brings, so the crystal may be unstable against one.", "The hull is built from a list of measured and predicted phases of these elements, in the same method. Most of those were relaxed by a learned potential and then loosely by DFT, which in a few left the potential's cell as it was.", "The states at the Fermi level are averaged over about 0.1 eV.", "A label such as C1 counts that element's sites, in the structure's order.", "Our list of phases has no other structure of this formula, so none was compared."], "values": {"formation_energy_eV_per_atom": -0.061, "energy_above_hull_meV_per_atom": 2, "cohesive_energy_eV_per_atom": 7.03, "band_gap_eV": 0.0, "states_at_fermi_level_per_eV_per_atom": 0.19, "unenhanced_sommerfeld_coefficient_mJ_per_K2_per_mol_of_atoms": 0.44, "density_g_per_cm3": 2.97, "volume_Å3_per_atom": 11.41, "magnetic_order": "none", "dimensions_of_bonding": 3, "is_polar": false, "nearest_neighbours_Å": {"C–C": 1.43, "Sr–C": 2.79}, "neighbours": {"Sr": "12 C (8 at 2.79 and 4 at 2.84 Å)", "C1": "3 C (1 at 1.43 and 2 at 1.44 Å) and 1 Sr at 2.84 Å", "C2": "3 C at 1.44 Å and 2 Sr at 2.79 Å"}, "lowest_mixture_of_other_formulas": [{"formula": "SrC6", "space_group": "P6_3/mmc", "share_of_atoms": 0.778, "formation_energy_eV_per_atom": -0.081, "structure_is_from": "the Materials Project"}, {"formula": "C", "share_of_atoms": 0.222}], "energy_above_that_mixture_meV_per_atom": 2}, "structure": {"origin_choice": 2, "cell": {"a": 4.975, "b": 8.622, "c": 19.15}, "sites": [["Sr", "8a", 0.125, 0.125, 0.125], ["C", "32h", 0.1243, 0.2914, 0.7474], ["C", "32h", 0.1244, 0.2918, 1]], "relaxed_in": "r²SCAN", "before_relaxation": {"source": "a calculated one from the Open Quantum Materials Database", "space_group": "Fddd", "origin_choice": 2, "cell": {"a": 4.991, "b": 8.65, "c": 19.048}, "sites": [["Sr", "8a", 0.125, 0.125, 0.125], ["C", "32h", 0.1243, 0.2915, 0.7475], ["C", "32h", 0.1243, 0.2919, 1]]}}, "notes_on_the_results": {"notes": ["Through its 12 C, Sr shares edges with 4 Sr.", "The formation energy is relative to fcc Sr (ferromagnetic in r²SCAN, unlike the real metal; the moments lower that metal by about 8 meV per Sr atom) and graphite.", "The relaxed crystal is itself among the listed phases, one from OQMD.", "No moments survive from a start with parallel spins.", "Its electrons could fill whole bands, but these overlap the next by at least 1.63 eV."]}, "run_times": {"relaxation_and_ground_state": ["The learned potential PET-MAD, first guess at the structure, which DFT may not use (18 atoms): 13 s on 4 vCPUs (AMD EPYC).", "r²SCAN single point, 2 runs (18 atoms): 12 s (48 k-points, spin-polarised) and 12 s (160 k-points, light settings) on 4 vCPUs (AMD EPYC).", "r²SCAN single point, 2 runs (18 atoms): 8 s (160 k-points, spin-polarised, light settings) and 10 s (480 k-points) on 16 vCPUs (AMD EPYC).", "r²SCAN relaxation, 2 runs (18 atoms): 13 s (243 k-points, 6 steps) and 19 s (480 k-points, 5 steps) on 16 vCPUs (AMD EPYC).", "r²SCAN single point with band energies (18 atoms, 240 k-points, bands at 229 k-points): 16 s on 16 vCPUs (AMD EPYC).", "Together these used 20 vCPU-minutes."]}}